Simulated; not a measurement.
{"formula": "Ba2LaIn2Bi4", "space_group": "C2/m", "property": "Bader charges", "method": {"name": "r²SCAN+rVV10, with Bader's analysis of the density", "program": "our DFT code", "known_error": "In our tests on over 100 crystals, our DFT code's and VASP's mean charges of an element differed by 0.01 e in the median, and by about 0.3 e at most, in perchlorates, where our DFT code's match a calculation with all the electrons."}, "notes": ["Sites are numbered by element in the order of the structure's list, and are given only where an element's atoms differ by 0.05 e or more.", "A Bader charge is not an oxidation state: in a salt it's usually smaller, and in an alloy it also counts how the atoms share the space.", "Our own script averages the atoms' charges, and gives any maximum of the density on a bond between two like atoms of a non-metal or metalloid to those atoms.", "Electrons between the atoms, as in an electride, count as an atom's unless the density has a maximum there.", "The values leave out spin–orbit coupling."], "values": {"mean_charges_e": {"Ba": 1.29, "La": 1.51, "In": 0.16, "Bi": -1.1}, "charges_of_unlike_sites_e": {"Bi1": -0.94, "Bi2": -1.26}, "mean_basin_volumes_Å3": {"Ba": 31.2, "La": 25.1, "In": 27.7, "Bi": 46.3}}, "structure": {"cell": {"a": 17.197, "b": 4.845, "c": 8.374, "beta": 109.82}, "sites": [["Ba", "4i", 0.1277, 0, 0.5801], ["La", "2a", 0, 0, 0], ["In", "4i", 0.3297, 0, 0.0093], ["Bi", "4i", 0.2074, 0, 0.2165], ["Bi", "4i", 0.5047, 0, 0.7313]], "relaxed_in": "r²SCAN+rVV10", "starting_structure": "a calculated one from the Alexandria database"}, "ground_state": {"method": "r²SCAN+rVV10", "program": "our DFT code", "energy_above_hull_meV_per_atom": 43, "magnetic_order": "none"}, "run_times": {"this_property": ["Our DFT code, r²SCAN+rVV10 single point with Bader charges (9 atoms, 288 k-points): 25 s on 16 vCPUs (AMD EPYC)."]}}